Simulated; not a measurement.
{"formula": "LaInTeO6", "space_group": "P312", "property": "infrared spectrum", "method": {"name": "r²SCAN, from the harmonic vibrations at Γ and the Born charges", "program": "dft", "known_error": "In our tests of r²SCAN on 200 measured infrared and Raman lines of 41 crystals, half of the frequencies were within 1.6% and nine in ten within 7%, soft ones worst, but no intensity was compared with a measurement."}, "notes": ["By symmetry, the optical modes are 3A1, seen in Raman spectra alone; 5A2, seen in infrared spectra alone; and 8E, seen in both Raman and infrared spectra.", "Only a few kinds of bond are examined in naming a mode's motion, so it may also stretch others.", "The lines are at their harmonic, transverse frequencies. Stability away from Γ wasn't calculated. Intensities are areas, averaged over directions and for a mole of the formula as it's written. A relative one has the largest as 100, and is null where symmetry forbids the line. Brackets give the direction of the field that is absorbed. Only the main shares of the kinetic energy are given.", "The values leave out spin–orbit coupling.", "The remaining notes are on the crystal's structure and ground state.", "The gap in r²SCAN is typically 20 to 30% too narrow, by our tests."], "structure": {"cell": {"a": 5.402, "c": 5.137}, "sites": [["La", "1a", 0, 0, 0], ["In", "1d", "1/3", "2/3", 0.5], ["Te", "1f", "2/3", "1/3", 0.5], ["O", "6l", 0.38, 0.0317, 0.7144]], "relaxed_in": "r²SCAN", "starting_structure": "a calculated one from the Alexandria database"}, "values": {"infrared_active_lines": 13, "strongest_line_cm-1": 492, "its_intensity_km_per_mol": 1884, "total_intensity_km_per_mol": 6789, "highest_polar_longitudinal_frequency_cm-1": 706, "lines": [{"frequency_cm-1": 102, "symmetry": "A2 (∥ c)", "relative_intensity": 5, "raman_active": false, "kinetic_energy": "O 32%, Te 29%, In 27%"}, {"frequency_cm-1": 127, "symmetry": "E (⊥ c)", "relative_intensity": 20, "raman_active": true, "kinetic_energy": "La 70%"}, {"frequency_cm-1": 132, "symmetry": "A2 (∥ c)", "relative_intensity": 9, "raman_active": false, "kinetic_energy": "La 48%, In 40%"}, {"frequency_cm-1": 196, "symmetry": "E (⊥ c)", "relative_intensity": 5, "raman_active": true, "kinetic_energy": "O 75%, In 21%"}, {"frequency_cm-1": 267, "symmetry": "A2 (∥ c)", "relative_intensity": 6, "raman_active": false, "kinetic_energy": "O 71%, Te 18%"}, {"frequency_cm-1": 267, "symmetry": "E (⊥ c)", "relative_intensity": 29, "raman_active": true, "kinetic_energy": "O 51%, In 39%"}, {"frequency_cm-1": 317, "symmetry": "E (⊥ c)", "relative_intensity": 14, "raman_active": true, "kinetic_energy": "O 68%, Te 28%"}, {"frequency_cm-1": 338, "symmetry": "A1", "relative_intensity": null, "raman_active": true, "kinetic_energy": "O 100%"}, {"frequency_cm-1": 409, "symmetry": "E (⊥ c)", "relative_intensity": 45, "raman_active": true, "kinetic_energy": "O 91%"}, {"frequency_cm-1": 450, "symmetry": "A2 (∥ c)", "relative_intensity": 52, "raman_active": false, "kinetic_energy": "O 77%"}, {"frequency_cm-1": 492, "symmetry": "E (⊥ c)", "relative_intensity": 100, "raman_active": true, "kinetic_energy": "O 89%"}, {"frequency_cm-1": 548, "symmetry": "E (⊥ c)", "relative_intensity": 4, "raman_active": true, "kinetic_energy": "O 100%", "motion": "stretches Te–O"}, {"frequency_cm-1": 567, "symmetry": "A1", "relative_intensity": null, "raman_active": true, "kinetic_energy": "O 100%"}, {"frequency_cm-1": 595, "symmetry": "A2 (∥ c)", "relative_intensity": 38, "raman_active": false, "kinetic_energy": "O 89%", "motion": "stretches Te–O"}, {"frequency_cm-1": 628, "symmetry": "E (⊥ c)", "relative_intensity": 35, "raman_active": true, "kinetic_energy": "O 95%", "motion": "stretches Te–O"}, {"frequency_cm-1": 699, "symmetry": "A1", "relative_intensity": null, "raman_active": true, "kinetic_energy": "O 100%", "motion": "stretches Te–O"}]}, "ground_state": {"method": "r²SCAN", "program": "dft", "energy_above_hull_meV_per_atom": 13, "magnetic_order": "none"}, "notes_on_the_results": {"notes": ["The Born charges, as means over directions and each element's atoms, are 4.45 for La, 3.18 for In, 5.09 for Te and −2.12 for O. A line's dipole needn't follow from the mean Born charges, since their principal values run from 2.31 to 3.62 for In and from −3.01 to −1.24 for O."]}, "run_times": {"this_property": ["r²SCAN DFPT Γ-point phonons, permittivity and Born charges with their ground state (9 atoms, 81 k-points, further k-points of its own for the field's response): 13 s on 16 vCPUs (AMD EPYC)."]}}